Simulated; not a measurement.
{"formula": "K2Li4UO6", "space_group": "P-3m1", "property": "refractive index and optical absorption", "method": {"name": "r²SCAN with spin–orbit coupling, by independent particles, with the shift that would give HSE06's gap without the coupling, and without excitons, local fields or phonons", "program": "dft", "known_error": "In our tests it missed 15 measured gaps of compounds of Tl, Pb or Bi by 0.4 eV on average, mostly too low, and eight refractive indices were 4% too high."}, "notes": ["Each transition is smeared by 0.1 eV, which limits how well an onset is placed.", "The remaining notes are on the crystal's structure and ground state.", "Where empty 5f levels set the gap, that in r²SCAN can be far narrower than a hybrid functional's, and we haven't tested it against measurement.", "With spin–orbit coupling a gap in r²SCAN is usually too narrow, so it needn't be nearer the real one than the gap without."], "caution": "Some of these results are doubtful; see the notes after them.", "structure": {"cell": {"a": 6.038, "c": 5.587}, "sites": [["K", "2d", "1/3", "2/3", 0.0387], ["Li", "1a", 0, 0, 0], ["Li", "3f", 0.5, 0, 0.5], ["U", "1b", 0, 0, 0.5], ["O", "6i", 0.1648, 0.8352, 0.7064]], "relaxed_in": "r²SCAN", "starting_structure": "a calculated one from the Materials Project"}, "values": {"refractive_index_at_long_wavelengths": 1.76, "electronic_permittivity": 3.09, "refractive_index_at_589_nm": 1.79, "refractive_index_at_589_nm_by_polarisation": {"across c": 1.79, "along c": 1.78}, "birefringence_at_long_wavelengths": 0.007, "birefringence_at_589_nm": 0.01, "abbe_number": 38, "onset_of_direct_absorption_at_1_per_μm_eV": 4.67, "onset_above_band_gap_eV": 1.0, "onset_of_direct_absorption_at_10_per_μm_eV": 5.8, "direct_absorption_at_589_nm_per_μm": 0, "efficiency_of_an_ideal_solar_cell_0.5_μm_thick_by_direct_absorption_percent": 0.0}, "ground_state": {"method": "r²SCAN", "program": "dft", "energy_above_hull_meV_per_atom": 155, "magnetic_order": "none"}, "notes_on_the_results": {"notes": ["Every transition is moved up by 1.70 eV, which without the coupling would make the least direct gap 4.20 eV, as in HSE06. The coupling narrows r²SCAN's least direct gap by 0.36 eV, to 2.14 eV, which the shift makes 3.84 eV. It narrows r²SCAN's band gap by 0.34 eV, and the same change turns the 4.01 eV in HSE06 into 3.67 eV.", "Direct absorption that is under 1 per μm, but can still matter in a thick piece, begins at the least direct gap of 3.84 eV.", "The polarisations' onsets lie close together: their spread, from where one reaches 1 per μm to where all do, is 0.05 eV.", "Up to 11 eV, the mean ε₂, smoothed, has peaks of 0.42 at 5.3 eV, 2.1 at 6.0 eV, 5.0 at 8.4 eV and 4.7 at 9.5 eV.", "Without the coupling, by the same functional and shift, absorption would reach 1 per μm at 5.13 eV, which is 1.12 eV above its band gap of 4.01 eV; the index at 589 nm would be 1.79; the Abbe number would be 37.5; a film's efficiency would be 0.0%.", "With an empty 5f shell, the real absorption can begin far under HSE06's gap. UO₃'s begins about 1 eV under it (Wei et al., Chem. Sci. 16, 6744, 2025), and uranyl salts absorb from 2.5 eV (Skrodzki et al., Sci. Rep. 8, 11629, 2018), though our HSE06 gives UO₂F₂ a gap of 5.0 eV. r²SCAN misplaces the f levels of uranium, so the transitions from or to them are unreliable."]}, "run_times": {"this_property": ["r²SCAN single point (13 atoms, 4×4×4 k-mesh): 5 s on 4 vCPUs (AMD EPYC).", "HSE06 single point with band energies (13 atoms, 4×4×4 k-mesh, bands at 3 k-points): 54 s on 16 vCPUs (AMD EPYC).", "r²SCAN+SOC single point with band energies (13 atoms, 4×4×4 k-mesh, with a search for the band edges over many further k-points): 51 s on 16 vCPUs (AMD EPYC).", "r²SCAN+SOC single point with independent-particle optics (13 atoms, 150 k-points, 9,600-point k-mesh for the optics, 102 empty bands): 20 min on 32 vCPUs (AMD EPYC).", "r²SCAN single point with independent-particle optics (13 atoms, 150 k-points, 9,600-point k-mesh for the optics, 51 empty bands): 2.1 min on 16 vCPUs (AMD EPYC).", "r²SCAN single point with independent-particle optics (13 atoms, 5×5×5 k-mesh, 51 empty bands): 5.8 min on 4 vCPUs (AMD EPYC).", "Together these used 12 vCPU-hours."]}}